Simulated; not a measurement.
{"formula": "Sr3Cu4Ga4", "space_group": "I-43m", "property": "orbital make-up of the electronic states", "method": {"name": "r²SCAN, with Löwdin's projections of the states", "program": "our DFT code", "known_error": "In our tests on 61 crystals, our DFT code and VASP agreed within 0.05 eV on a centre and 1 point on a share nine times in ten, but another choice of orbitals often changes a share by 10 to 60% of itself, and typically moves a centre by 0.1 eV, or by 0.3 for an early metal's d and 0.7 for a metal's p."}, "notes": ["Our DFT code projects the states on free atoms' orbitals, made orthogonal by Löwdin's method, and our own script averages over energy, so counts and shares are approximate.", "A shell's centre is the mean energy of the middle 80% of its filled states, over all its element's atoms, and its marks are the means around their 10% and 90% points. Its count includes its share of the bonds, so a formally empty shell has one too.", "Energies are from the Fermi level, and states are counted down to −12 eV, or −17 for Ga 4s and Ga 4p. A shell may have gaps between its marks, so its centre is a mean and needn't be a level. Weight in a distant band can pull a mark far out, and the centre too.", "Densities of states are of both spins, and are converged to about 5%, except beside narrow peaks and in dips. Those at the Fermi level are averaged over about 0.1 eV, so beside a steep edge they take in its tail.", "The rest of the states lies in shells that aren't named, such as most elements' outer s, or in no orbital, as between the atoms. Most metals' empty p shells aren't projected on, so their neighbours' counts and shares take in part of that weight.", "The empty d shell of Sr is projected on for the shares, and not for the counts.", "The d shell of Sr is wide enough to take in part of the neighbours' states, so its weight at the Fermi level can be too high."], "structure": {"cell": {"a": 7.686}, "sites": [["Sr", "6b", 0, 0.5, 0.5], ["Cu", "8c", 0.1219, 0.1219, 0.1219], ["Ga", "8c", 0.3025, 0.3025, 0.3025]], "relaxed_in": "r²SCAN", "starting_structure": "a calculated one from the Alexandria database"}, "values": {"filled_shells": {"Cu 3d": {"electrons_per_atom": 9.7, "centre_eV": -3.23, "lower_mark_eV": -4.0, "upper_mark_eV": -2.5}, "Ga 4s": {"electrons_per_atom": 1.5, "centre_eV": -6.2, "lower_mark_eV": -7.8, "upper_mark_eV": -2.2}, "Ga 4p": {"electrons_per_atom": 2.8, "centre_eV": -1.96, "lower_mark_eV": -4.7, "upper_mark_eV": -0.2}}, "states_at_the_fermi_level_per_eV_per_atom": 0.56, "mean_states_per_eV_per_atom_in_ranges_from_the_fermi_level": {"−1.5 to 0 eV": 0.5, "−0.3 to 0 eV": 0.62, "0 to 0.3 eV": 0.43, "0 to 1.5 eV": 0.36}, "shares_at_the_fermi_level_percent": {"Ga 4p": 48, "Sr 4d": 32, "Cu 3d": 11, "Ga 4s": 2, "the rest": 6}, "states_at_the_fermi_level_per_eV_per_atom_of_its_element": {"Sr 4d": 0.66, "Cu 3d": 0.18, "Ga 4s": 0.027, "Ga 4p": 0.74}}, "ground_state": {"method": "r²SCAN", "program": "our DFT code", "energy_above_hull_meV_per_atom": 69, "magnetic_order": "none"}, "notes_on_the_results": {"notes": ["Within 1.5 eV of the Fermi level the density of states, per eV and atom and averaged over about 0.1 eV, is highest (0.65) at −0.10 eV. It stays above half of that from −2.23 to +0.58 eV, which reaches beyond those 1.5 eV. Within 1.5 eV of the Fermi level it is lowest (0.28) at +0.70 eV."]}, "run_times": {"this_property": ["Our DFT code, r²SCAN single point with density of states, 2 runs (11 atoms, 7×7×7 k-mesh, 12×12×12 k-mesh for the density of states): 34 s each on 16 vCPUs (Intel Xeon).", "Of these, the runs added for the analysis of the shells (methods run: r²SCAN) used 9.1 vCPU-minutes.", "Of these, the runs added for the analysis of the Fermi level (methods run: r²SCAN) used 9.1 vCPU-minutes.", "A calculation may also rest on runs that weren't added for it."]}}